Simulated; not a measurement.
{"formula": "SrO", "space_group": "Fm-3m", "property": "barrier to an ion's migration", "of": {"ion": "Sr", "charge": 2, "mechanism": "interstitial", "path": "the easiest"}, "method": {"name": "HSE06 in a supercell, on paths from nudged elastic bands in the learned potential PET-MAD", "program": "The DFT code, with UPET 0.3.1 and ASE 3.30 for the paths", "known_error": "In our tests on 21 barriers of charged defects in insulators, nearly all of them vacancies, HSE06 missed the measured one by 0.16 eV on average and was too low in 17, where r²SCAN missed by 0.13 eV."}, "notes": ["The barrier is the least energy, above the lowest form of one isolated interstitial, at which the hops that were found join into an endless path. The energy to make the interstitial, its binding to other defects, and zero-point motion are left out.", "The potential's own values, the hops' lengths and the size corrections come from structures that the learned potential PET-MAD relaxed and DFT didn't. The potential was trained on r²SCAN, and has no notion of charge.", "Each energy has its own size correction, for the strain between the defect and its periodic copies, which the potential finds in a cell of 324 atoms. By a sum over point charges, the charge's interaction with its copies makes the barrier too high by about 0.5 eV divided by the static permittivity, which wasn't calculated.", "HSE06 samples the supercell's whole zone with one special k-point.", "Fixed settings of the search for hops, unless a run says otherwise: BFGS relaxes the defect's forms to 0.015 eV/Å or for 150 steps, whichever comes first. A band starts with 5 to 9 images between its ends, and has springs of 1 eV/Å² and the improved tangent. FIRE moves it to 0.3 eV/Å or for 25 steps, and then, with its top image climbing and looser limits for the others, to 0.04 eV/Å or for 80 steps. A band that passes a resting place is split there. A top image that hasn't settled is then moved on its own, by BFGS. A hop is given up if its ends relax to other places, if over 0.12 eV/Å is left on its top image, or if an atom jumps over 2.2 Å between images. In a larger cell BFGS relaxes each form and saddle to 0.01 eV/Å or for 110 steps, with a saddle kept from moving along its band. Any band still running 120 minutes into the search is stopped, and so is any relaxation at 180 minutes.", "Fixed settings of DFT's correction of a hop: it takes up to 10 quasi-Newton steps, which start from the potential's force constants and move no atom over 0.2 Å. They end once the next is predicted to change the energy by under 0.02 eV, or 0.06 after the last that is allowed, and that change is added. A saddle whose first forces reach 0.15 eV/Å (rms) is also tested by a step off it, if any step is left. HSE06 takes its own such steps after the semilocal functional's, from that one's geometry and force constants wherever it has settled the cell.", "The remaining notes are on the crystal's structure and ground state.", "The gap in r²SCAN is typically 20 to 30% too narrow, by our tests."], "caution": "Some of these results are doubtful; see the notes after them.", "structure": {"cell": {"a": 5.16}, "sites": [["Sr", "4a", 0, 0, 0], ["O", "4b", 0.5, 0.5, 0.5]], "relaxed_in": "r²SCAN", "starting_structure": "a measured one from the Crystallography Open Database"}, "values": {"barrier_eV": 0.46, "path_crosses_the_crystal": "in all three directions", "hops_calculated_in_DFT": [{"between": "two like interstitial sites", "atoms_move_by_Å": [2.23, 2.23], "saddle_above_the_lowest_form_eV": 0.46}], "neighbours_of_the_ion_that_moves_farthest": {"at_the_limiting_saddle": "3 O at 2.26 Å, 1 more O at 2.70 Å and 4 Sr at 2.79 to 2.87 Å", "nearest_other_atom_there": "O at 3.65 Å", "nearest_O_there_had_they_not_moved": "2.11 Å"}, "size_correction_in_the_barrier_eV": -0.11, "by_the_learned_potential_alone": {"barrier_eV": 0.47, "energies_along_the_limiting_hop_without_size_correction_eV": [0.0, 0.11, 0.4, 0.58, 0.38, 0.1, 0.0], "limiting_hop_bows_by_Å": 0.0}}, "ground_state": {"method": "r²SCAN", "program": "dft", "energy_above_hull_meV_per_atom": 0, "magnetic_order": "none"}, "notes_on_the_results": {"notes": ["The supercell has 54 atoms and repeats every 10.9 Å, with the crystal's lattice held. The interstitial is made by adding Sr²⁺, against a uniform background charge, so no polaron goes with it. The lattice is r²SCAN's, and HSE06's own could give another barrier. The potential has no notion of charge, so its own energies may be those of another charge.", "As the potential relaxes it, without DFT, the interstitial is at (0.25, 0.25, 0.25), with 4 O at 2.27 Å and 4 Sr at 2.71 Å.", "For the interstitial, DFT's energy is that of a structure which the potential relaxed and DFT didn't, since DFT's forces on it were already small.", "For comparison, r²SCAN by the DFT code puts the limiting saddle 0.47 eV above the same form of the interstitial, with the same correction for the cell's size, where HSE06 has 0.46. The semilocal functional's forces were already small for the interstitial, which it left as the potential had relaxed it.", "On the interstitial as the potential had relaxed it, HSE06 found forces of 0.11 eV/Å (rms), so small that the gain from relaxing was only estimated. On the saddle as r²SCAN had relaxed it, HSE06 found forces of 0.04 eV/Å (rms), so small that the gain from relaxing was only estimated.", "In the supercell the potential has 0.58 eV for the saddle that limits its own easiest path, and on the same structures, with no atom moved, a second potential, PET-OMat, has 0.57 eV.", "The search follows a limited number of forms and hops, and can miss a lower path. Of 5 candidate hops, 1 was followed to a saddle.", "The remaining notes are on the crystal's structure and ground state.", "Learned potentials relaxed some other structures of this formula and put them higher, and DFT didn't calculate them, so one may still be lower."]}, "run_times": {"this_property": ["HSE06 single point, 3 runs: from 4 s (2 atoms, 5×5×5 k-mesh) to 29 s (55 atoms, 1 k-point, charged cell) on 16 vCPUs, summing to 61 s.", "r²SCAN single point, 4 runs: from 5 s (2 atoms, 5×5×5 k-mesh) to 29 s (55 atoms, 1 k-point, charged cell) on 4 vCPUs, summing to 72 s.", "The learned potential PET-MAD, relaxations and nudged elastic bands for an interstitial's hops (55 atoms, at least 1 path, minima and saddles relaxed again with 325 atoms): 67 s on 16 vCPUs (Intel Xeon).", "The learned potential PET-MAD, finite-difference Hessian to precondition DFT's steps, 2 runs (55 atoms): 30 s each on 4 vCPUs (AMD EPYC).", "Together these used 43 vCPU-minutes."]}}